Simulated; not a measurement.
{"formula": "Rb2TbScTe4", "space_group": "P2/m", "property": "doping limits", "method": {"name": "r²SCAN+rVV10 supercells of the charged native defects, at one k-point, corrected for their size, and set against HSE06's band edges", "program": "VASP 6.6.1, with our DFT code for the band edges and the permittivity, and pydefect 0.10.1 for the correction", "known_error": "Where two crystals' limits differed by 0.75 eV or more, the one with the lower value had reached the higher measured carrier density in 26 of 26 p-type pairs, mostly against three oxides, and 36 of 47 n-type ones, and in wide gaps the limits can be too hopeful by 0.7 eV or more."}, "notes": ["A limit is the Fermi level at which the first of these native defects costs nothing, and says nothing of whether a dopant dissolves or is shallow.", "The remaining notes are on the crystal's structure and ground state.", "Tb is calculated as trivalent, with its 4f electrons held in the core, so their moment and levels are left out. Its PAW file is pslibrary's, regenerated with an added f projector that was set by agreement with VASP.", "The gap in r²SCAN+rVV10 is typically 20 to 30% too narrow, by our tests."], "values": {"host_band_gap_eV": 1.72, "p_type_limit_above_valence_band_eV": -0.65, "n_type_limit_below_conduction_band_eV": -0.81, "growth_for_these_limits": "the best for each doping"}, "structure": {"cell": {"a": 7.626, "b": 4.399, "c": 8.792, "beta": 106.77}, "sites": [["Rb", "1a", 0, 0, 0], ["Rb", "1e", 0.5, 0.5, 0], ["Tb", "1f", 0, 0.5, 0.5], ["Sc", "1g", 0.5, 0, 0.5], ["Te", "2m", 0.2438, 0, 0.6996], ["Te", "2n", 0.2789, 0.5, 0.3059]], "relaxed_in": "r²SCAN+rVV10", "starting_structure": "a calculated one from the Alexandria database"}, "ground_state": {"method": "r²SCAN+rVV10", "program": "our DFT code", "energy_above_hull_meV_per_atom": 8, "magnetic_order_without_4f_moments": "none"}, "notes_on_the_results": {"notes": ["The limits are from vacancies of Rb, Tb, Sc and Te; interstitial Rb, Tb, Sc and Te; the antisites Te on Rb, Te on Tb, Te on Sc, Rb on Te, Tb on Te, Tb on Rb, Sc on Te, Sc on Rb and Rb on Tb. Net charges are in brackets, with any spin. With its electrons paired, each is taken at its usual charges, or, if it has none, at growing charges of both signs, up to one that is too great for it, and beyond 4 only as far as its ions' full charges lead. Unpaired electrons are tried where one of those states has a level for them. A listed state needn't be the defect's stable one anywhere in the gap, and at a high charge may include carriers that the host traps beside it. The supercell has 48 atoms, and its images lie 9.8 Å apart. There, at one mean-value k-point, away from Γ, VASP relaxed 148 defect structures with PBEsol, and then, with r²SCAN+rVV10, each defect's best at each charge that it held. A relaxation stops, often at its first step in the second functional, once it is predicted to gain under 4 meV more in the first or 8 meV in the second, and that gain is counted. One that runs out of steps may have up to 50 meV left. The size correction (after Kumagai and Oba) uses a static permittivity of 7.8 to 15.7 by axis.", "Aligned by the mean electrostatic potential, HSE06's valence-band top lies 0.19 eV below r²SCAN+rVV10's, and its conduction-band bottom 0.24 eV above r²SCAN+rVV10's, whose gap is 1.28 eV with the supercell's settings. Spin–orbit coupling is left out, and may narrow that gap by up to a few tenths of an eV. The 4f electrons of Tb are held in the core, so any band edge, level or trapping that they would bring is left out. The chemical potentials are bounded by the crystal's competing phases, calculated in our DFT code with r²SCAN+rVV10 at 0 K. Any lower form of its own formula is ignored. These energies put the crystal 8 meV per atom above its competing phases of other formulas, which is within the functional's error, so it is taken as level with them, which narrows the chemical potentials' range or fixes them.", "p-type limit: −0.65 eV, counted from the valence-band top into the gap, and so inside the band. Only with the Fermi level there would Te on Tb (+), the Te vacancy (2+) and Tb on Rb (2+) cost nothing. This is with chemical potentials, counted from the elements at 0 K, of −1.86 eV for Rb, −4.10 eV for Tb, −3.36 eV for Sc and −0.34 eV for Te, in equilibrium with solid RbScTe₂ (structure by analogy) and solid RbTbTe₂ (structure by analogy). The limit depends on how stable solid RbTbTe₂ really is, for which only a predicted structure was used.", "In that growth, with the Fermi level at the valence-band top, the formation energies, in the order in which the donors would pin it, are 0.65 eV for Te on Tb (+), 1.30 eV for the Te vacancy (2+), 1.30 eV for Tb on Rb (2+), 1.65 eV for Sc on Rb (2+), 0.87 eV for Te on Sc (+), 2.67 eV for Rb on Te (3+), 2.86 eV for interstitial Sc (3+), 3.53 eV for interstitial Tb (3+), 1.28 eV for Te on Rb (+), 6.47 eV for Sc on Te (5+), 6.90 eV for Tb on Te (5+), 5.57 eV for Sc on Te (4+, spin 1/2), 6.06 eV for Tb on Te (4+, spin 1/2), 3.33 eV for interstitial Sc (2+, spin 1/2), 5.56 eV for Sc on Te (3+, spin 1), 3.78 eV for Rb on Te (2+, spin 1/2), 6.10 eV for Tb on Te (3+, spin 1), 4.17 eV for interstitial Tb (2+, spin 1/2), 2.17 eV for interstitial Rb (+), 2.32 eV for the Te vacancy (+, spin 1/2), 2.45 eV for Tb on Rb (+, spin 1/2), 2.51 eV for Sc on Rb (+, spin 1/2), 6.11 eV for Sc on Te (2+, spin 1/2), 6.68 eV for Tb on Te (2+, spin 1/2), 5.38 eV for Rb on Te (+), 6.69 eV for Sc on Te (+, spin 1) and 8.02 eV for Tb on Te (+, spin 1). Where a defect costs more at a greater charge, by these energies it never takes that charge with the Fermi level in the gap. Te on Tb (+) has 6 Te at 3.01 Å, where Tb had 6 Te at 3.08 Å.", "n-type limit: −0.81 eV, counted from the conduction-band bottom into the gap, and so inside the band. Only with the Fermi level there would the Rb vacancy (−) and Rb on Tb (2−) cost nothing. This is with chemical potentials, counted from the elements at 0 K, of −0.48 eV for Rb, −0.82 eV for Tb, −0.09 eV for Sc and −2.66 eV for Te, in equilibrium with solid RbScTe₂ (structure by analogy), solid RbTbTe₂ (structure by analogy) and solid Sc₂Te from the Materials Project. The limit depends on how stable solid RbScTe₂ and solid RbTbTe₂ really are, for which only a predicted structure was used.", "In that growth, with the Fermi level at the conduction-band bottom, the formation energies, in the order in which the acceptors would pin it, are 0.81 eV for the Rb vacancy (−), 1.62 eV for Rb on Tb (2−), 2.90 eV for the Sc vacancy (3−), 2.97 eV for the Tb vacancy (3−), 5.26 eV for Te on Rb (3−), 4.03 eV for the Tb vacancy (2−, spin 1/2), 6.30 eV for Te on Sc (3−), 6.49 eV for Te on Tb (3−), 4.46 eV for interstitial Te (2−), 4.66 eV for Te on Rb (2−, spin 1/2), 6.59 eV for Te on Sc (2−, spin 1/2), 6.70 eV for Te on Tb (2−, spin 1/2), 3.80 eV for Sc on Te (−), 4.06 eV for Te on Rb (−), 4.12 eV for interstitial Te (−, spin 1/2), 4.55 eV for Tb on Te (−), 6.73 eV for Te on Tb (−) and 6.77 eV for Te on Sc (−). Where a defect costs more at a greater charge, by these energies it never takes that charge with the Fermi level in the gap. Around the Rb vacancy (−), its 6 nearest Te (at first 3.64 Å away) move by under 0.05 Å on average, and its 6 nearest Rb (at first 4.40 Å away) move about 0.15 Å inwards.", "Te on Rb (3+), Te on Rb (2+), Te on Tb (3+), Te on Tb (2+), Te on Sc (3+) and Te on Sc (2+) are left out, since each doesn't hold that charge here, and takes electrons from the valence band or from distant atoms. The Te vacancy (2−), the Te vacancy (−), Te on Tb (5−), Te on Tb (4−), Te on Sc (5−), Te on Sc (4−), Rb on Te (−), Tb on Te (3−), Tb on Te (2−), Sc on Te (3−) and Sc on Te (2−) are left out, since each doesn't hold that charge here, and gives electrons to the conduction band or to distant atoms. Whether a defect holds a charge was tested only in PBEsol or r²SCAN, so a state that is left out might be held with the Fermi level between r²SCAN's band edge and HSE06's. Both limits lie beyond r²SCAN's own band edges, so such a state could pin the Fermi level sooner. A hole or an electron in a wide orbital that is made of a band's own states is taken to move with that band's edge from r²SCAN to HSE06. The formation energies above include that change, which is 0.48 eV for Rb on Te (+), 0.24 eV for Rb on Te (2+, spin 1/2), 0.24 eV for Tb on Te (+, spin 1), 0.19 eV for the Tb vacancy (2−, spin 1/2), 0.48 eV for Te on Rb (3−), 0.24 eV for Te on Rb (2−, spin 1/2), 0.48 eV for Tb on Te (−) and 0.48 eV for Sc on Te (−). Far inside a band, a charge state that wasn't calculated can form first. So may one that the defect doesn't hold at the band's edge. Such a limit can therefore be too hopeful, by up to about 1 eV."]}, "run_times": {"this_property": ["Our DFT code, r²SCAN single point, 2 runs (8 atoms): 7 s (36 k-points) and 17 s (140 k-points) on 4 vCPUs (Intel Xeon).", "Our DFT code, r²SCAN single point with band energies (8 atoms, 36 k-points, bands at 96 k-points): 14 s on 16 vCPUs (Intel Xeon).", "Our DFT code, r²SCAN single point with band energies, 2 runs (8 atoms): 12 s (36 k-points, bands at 21 k-points) and 13 s (72 k-points, bands at 4 k-points) on 4 vCPUs (Intel Xeon).", "Our DFT code, HSE06 single point with band energies (8 atoms, 48 k-points, bands at 1 k-point): 1.9 min on 16 vCPUs (Intel Xeon).", "Our DFT code, r²SCAN DFPT Γ-point phonons, permittivity and Born charges with their ground state (8 atoms, 80 k-points, 384-point k-mesh for the field's response in a reduced basis, 672-point k-mesh for the sum of the electric susceptibility): 9.0 min on 16 vCPUs (Intel Xeon).", "pydefect, finite-size charge corrections, 197 runs: 2 to 3 s each on 4 vCPUs, summing to 8.0 min.", "Its runs, timed or not, include those on the perfect crystal, and any on an element, but not those behind its hull of competing phases."]}}